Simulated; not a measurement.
{"formula": "CaPdF5", "space_group": "C2/c", "property": "band gap", "method": {"name": "HSE06, without phonons or spin–orbit coupling", "program": "dft", "known_error": "In our one test on a magnet of a 4d or 5d metal HSE06's gap was about 2 eV wider than the measured one, and in 44 magnetic insulators of 3d metals it missed by 0.7 eV on average."}, "notes": ["HSE06's band edges were sought on its k-mesh, at points where the ground state's bands lie at or near their edges, and where its own levels pointed to a narrower gap. So a place that symmetry doesn't fix is usually taken from those bands, and is only rough.", "Excitations within a partly filled d shell can absorb light far below this gap.", "Coordinates of k are in the reciprocal axes of the conventional cell.", "The remaining notes are on the crystal's structure and ground state.", "r²SCAN can choose the wrong magnetic order, or give one to a crystal that really has none."], "structure": {"cell": {"a": 9.207, "b": 6.43, "c": 8.121, "beta": 116.32}, "sites": [["Ca", "4e", 0, 0.4574, 0.25], ["Pd", "4a", 0, 0, 0], ["F", "4e", 0, 0.0972, 0.25], ["F", "8f", 0.0082, 0.3055, 0.972], ["F", "8f", 0.2338, 0.0145, 0.6202]], "relaxed_in": "r²SCAN", "starting_structure": "a guess, made by putting other elements into another crystal's structure, and relaxing or resizing it with learned potentials"}, "values": {"band_gap_eV": 2.76, "gap_type": "indirect", "valence_top_at": "zone-boundary point k = (0.5, 0.5, −0.5)", "conduction_bottom_at": "zone-boundary point k = (1, 0, 0)", "least_direct_gap_eV": 3.0, "least_direct_gap_at": "near k = (0.8, 0, −0.52)", "sizes_of_the_largest_moments_within_atomic_spheres_μB": {"Pd": 0.6}}, "ground_state": {"method": "r²SCAN", "program": "dft", "energy_above_hull_meV_per_atom": 23, "band_gap_eV": 1.03, "magnetic_order": "antiferromagnetic"}, "run_times": {"this_property": ["HSE06 single point with band energies (14 atoms, 45 k-points, bands at 8 k-points, spin-polarised): 60 s on 16 vCPUs (AMD EPYC)."]}}